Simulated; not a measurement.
{"material": "amorphous Zr₇₂Si₂₈ oxide", "family": "optical oxide films and glasses", "design": {"base": "Zr", "second": "Si", "second_percent": 28, "third": null, "third_percent": 0, "fourth": null, "fourth_percent": 0}, "nominal_atomic_percent": {"O": 66.67, "Si": 9.33, "Zr": 24.0}, "method": "One cell of this glass, which learned potentials quenched from the melt and DFT then relaxed. One cell's values scatter about the glass's. Springs kept the hot anions from pairing. So fast a quench leaves more disorder than a real glass has, and the composition may really crystallise or unmix. VASP then calculated the cells in r²SCAN+rVV10 at one k-point, without spin. A learned potential proposes how the ions follow a strain or a field, and directions in which it slides are pinned. That can leave one cell's modulus a fifth too high. The moduli are Voigt's averages, an upper bound. Neighbours are counted within 1.32 times the cation's usual distance to its three nearest anions, and their means are over the cations. The mean bond length averages each kind of bond's median. The formation energy is from the elements' crystals and molecules, with no correction. The electrons' responses are plain r²SCAN's. The spectrum is of independent electrons on a finer mesh, with the empty bands raised by HSE06's shift. Tauc's line is fitted where α is 30,000 to 200,000 per cm, and no gap is given where it ends well below the cells' lowest transitions. The index is at 633 nm, from ε∞ in a finite field, with that spectrum's dispersion.", "check_against_measurements": {"summary": "Against measurements on dense films and bulk glasses of oxides and oxynitrides, this method's mean error, and its root-mean-square error in a change, were: density 1% low and 5% (45 cases); Young's modulus 18% low and 21% (29 cases); index 1% high and 3% (34 cases); dielectric constant κ 3% low and 37% (76 cases); Tauc gap 13% low and 23% (31 cases, and 1 with no value). Over amorphous materials of all sorts, they were 1% high and 2% for 50 bond lengths, and 1% high and 13% for 53 coordination numbers. No formation energy or thermal conductivity was compared.", "properties": {"density": {"bar": "met", "least_change_taken_as_resolved": "12%"}, "Young's modulus": {"bar": "missed, with an error in a change of 21% (23% among films), against a bar of 11% and 64% for predicting no change", "least_change_taken_as_resolved": "26%"}, "refractive index": {"bar": "missed, with an error in a change of 4.1% among films, against a bar of 3.5% and 19% for predicting no change", "least_change_taken_as_resolved": "7%"}, "dielectric constant κ": {"bar": "missed, with an error in a change of 37% (45% among films), against a bar of 15% and 90% for predicting no change", "least_change_taken_as_resolved": "57%"}, "Tauc gap": {"bar": "missed, with an error in a change of 23%, against a bar of 9% and 39% for predicting no change", "least_change_taken_as_resolved": "26%"}, "mean bond length": {"bar": "missed, with an error in a change of 2.7% among films, against a bar of 2% and 22% for predicting no change", "least_change_taken_as_resolved": "4%"}, "mean coordination number": {"bar": "missed, with an error in a change of 13% (15% among films), against a bar of 10% and 69% for predicting no change", "least_change_taken_as_resolved": "17%"}}}, "known_limit": "In the comparison with measurements, five of nine films with much La or Zr had a calculated κ of 1.6 to 1.8 times the measured one, though two of LaLuO₃ had a third too little. So a rise in κ that comes from adding either may not be real.", "atoms_in_the_cell": {"O": 68, "Si": 10, "Zr": 24}, "density_g_per_cm3": 4.616, "youngs_modulus_gpa": 110.059, "mean_coordination": 5.765, "mean_bond_length_angstrom": 2.042, "formation_energy_ev_per_atom": -3.422, "bulk_modulus_gpa": 99.236, "shear_modulus_gpa": 41.843, "failures": [], "structure_from_the_learned_potential": {"cubic_cell_side_angstrom": 10.848, "positions_angstrom": {"O": [[3.383, 3.011, 3.153], [4.658, 2.526, 6.089], [3.034, 6.737, 4.659], [7.608, 7.977, 5.6], [5.414, 4.939, 4.22], [8.488, 1.483, 9.191], [3.221, 5.389, 8.977], [3.955, 5.205, 6.456], [8.82, 1.606, 2.532], [5.955, 2.066, 9.761], [5.935, 3.269, 1.726], [9.336, 4.206, 8.216], [8.513, 6.716, 7.73], [3.396, 2.85, 9.745], [10.357, 9.522, 7.865], [3.204, 5.434, 2.457], [5.079, 5.039, 0.241], [9.039, 7.322, 3.399], [7.762, 3.096, 0.197], [10.582, 1.775, 6.736], [4.22, 7.798, 8.88], [7.164, 0.769, 0.777], [5.999, 0.534, 5.572], [7.184, 8.905, 1.741], [0.764, 6.344, 3.473], [7.964, 4.667, 3.068], [8.177, 10.566, 6.725], [9.423, 8.087, 10.044], [4.631, 1.533, 0.814], [1.108, 8.899, 9.827], [0.176, 6.946, 8.496], [1.702, 8.742, 4.103], [0.322, 0.299, 3.886], [6.896, 2.848, 4.547], [0.38, 8.409, 1.605], [10.632, 4.154, 2.195], [7.71, 5.314, 5.517], [7.308, 5.275, 9.727], [2.226, 10.328, 2.231], [10.377, 3.267, 10.596], [7.272, 2.416, 7.018], [1.829, 3.674, 0.665], [8.802, 6.16, 0.758], [5.064, 10.787, 7.946], [10.195, 3.418, 4.629], [1.281, 3.524, 8.362], [6.649, 8.984, 8.791], [2.777, 0.229, 4.7], [5.542, 0.089, 2.944], [4.472, 8.505, 2.125], [0.407, 5.707, 10.667], [9.493, 10.24, 0.936], [10.803, 0.679, 9.76], [8.508, 9.83, 3.983], [10.238, 8.43, 5.46], [2.646, 7.241, 0.523], [2.976, 1.389, 7.763], [2.201, 7.574, 7.119], [5.488, 4.087, 8.268], [5.824, 7.608, 10.804], [5.989, 6.784, 7.149], [2.464, 0.475, 10.606], [2.007, 3.753, 5.878], [4.752, 9.955, 10.544], [10.621, 5.653, 5.755], [6.295, 6.494, 2.222], [0.371, 1.416, 1.29], [4.654, 9.154, 5.98]], "Si": [[10.613, 8.468, 8.982], [6.921, 4.455, 4.31], [5.885, 7.88, 1.598], [7.485, 6.591, 6.541], [8.893, 8.423, 4.615], [1.687, 10.32, 3.823], [6.281, 2.138, 0.545], [0.338, 4.342, 0.681], [6.255, 2.121, 5.832], [5.351, 8.715, 9.677]], "Zr": [[4.163, 10.575, 1.629], [7.052, 5.005, 1.093], [4.021, 7.259, 6.402], [4.213, 0.971, 9.481], [5.265, 5.777, 9.236], [9.262, 8.116, 1.318], [0.978, 7.273, 5.502], [9.902, 5.301, 3.813], [3.981, 0.47, 6.229], [3.319, 3.651, 7.65], [9.598, 0.508, 7.805], [1.39, 2.249, 9.971], [2.073, 6.921, 9.549], [7.425, 3.279, 8.782], [10.584, 2.048, 3.177], [9.325, 5.909, 9.418], [3.801, 3.748, 1.376], [3.453, 4.577, 4.46], [6.52, 9.647, 6.896], [9.224, 1.458, 0.251], [2.335, 7.282, 2.497], [0.769, 10.251, 0.59], [7.465, 10.827, 2.648], [0.058, 3.709, 6.693]]}}, "structure_relaxed_by_dft": {"cubic_cell_side_angstrom": 10.858, "positions_angstrom": {"O": [[3.385, 3.024, 3.166], [4.661, 2.513, 6.102], [3.042, 6.758, 4.671], [7.612, 7.988, 5.612], [5.414, 4.937, 4.223], [8.501, 1.489, 9.195], [3.232, 5.39, 8.983], [3.96, 5.209, 6.463], [8.816, 1.609, 2.533], [5.965, 2.073, 9.772], [5.932, 3.27, 1.73], [9.345, 4.206, 8.226], [8.538, 6.716, 7.733], [3.401, 2.852, 9.749], [10.404, 9.536, 7.858], [3.2, 5.449, 2.457], [5.088, 5.044, 0.243], [9.041, 7.33, 3.399], [7.768, 3.097, 0.203], [10.585, 1.784, 6.724], [4.234, 7.803, 8.886], [7.172, 0.764, 0.778], [6.015, 0.523, 5.565], [7.185, 8.92, 1.749], [0.766, 6.348, 3.483], [7.968, 4.673, 3.063], [8.206, 10.58, 6.741], [9.433, 8.094, 10.042], [4.64, 1.526, 0.804], [1.104, 8.898, 9.841], [0.178, 6.945, 8.497], [1.688, 8.747, 4.104], [0.312, 0.3, 3.9], [6.909, 2.853, 4.554], [0.371, 8.418, 1.604], [10.646, 4.159, 2.198], [7.72, 5.326, 5.513], [7.314, 5.28, 9.735], [2.206, 10.342, 2.237], [10.383, 3.274, 10.606], [7.267, 2.411, 7.026], [1.838, 3.673, 0.655], [8.816, 6.163, 0.758], [5.107, 10.829, 7.957], [10.192, 3.431, 4.628], [1.282, 3.521, 8.365], [6.661, 8.987, 8.798], [2.783, 0.216, 4.709], [5.529, 0.107, 2.937], [4.477, 8.528, 2.124], [0.417, 5.714, 10.677], [9.501, 10.246, 0.924], [10.816, 0.678, 9.767], [8.511, 9.84, 3.983], [10.241, 8.429, 5.468], [2.654, 7.267, 0.52], [2.977, 1.377, 7.784], [2.208, 7.565, 7.134], [5.492, 4.084, 8.275], [5.832, 7.614, 10.818], [6.002, 6.766, 7.167], [2.465, 0.472, 10.627], [2.007, 3.767, 5.876], [4.757, 9.966, 10.546], [10.622, 5.662, 5.759], [6.294, 6.497, 2.228], [0.363, 1.419, 1.293], [4.654, 9.17, 6.017]], "Si": [[10.626, 8.47, 8.977], [6.925, 4.462, 4.308], [5.891, 7.89, 1.608], [7.497, 6.597, 6.551], [8.897, 8.432, 4.618], [1.678, 10.329, 3.832], [6.285, 2.137, 0.551], [0.344, 4.342, 0.683], [6.257, 2.117, 5.832], [5.36, 8.723, 9.689]], "Zr": [[4.145, 10.588, 1.63], [7.061, 5.01, 1.096], [4.033, 7.263, 6.412], [4.221, 0.974, 9.495], [5.275, 5.78, 9.243], [9.264, 8.129, 1.312], [0.978, 7.279, 5.515], [9.909, 5.311, 3.812], [3.987, 0.454, 6.243], [3.33, 3.649, 7.656], [9.632, 0.512, 7.819], [1.396, 2.246, 9.972], [2.078, 6.921, 9.559], [7.425, 3.278, 8.788], [10.578, 2.05, 3.182], [9.342, 5.903, 9.426], [3.804, 3.767, 1.386], [3.444, 4.592, 4.475], [6.543, 9.67, 6.911], [9.228, 1.455, 0.249], [2.327, 7.298, 2.498], [0.764, 10.262, 0.586], [7.457, 10.85, 2.661], [0.056, 3.72, 6.694]]}}, "run_times": ["melt and quench on the learned potential PET-MAD-S 1.6, 6 runs (99 to 102 atoms): 7,022 to 9,393 s each on 4 vCPUs (AMD EPYC).", "r²SCAN+rVV10 relaxation in VASP, 6 runs (99 to 102 atoms): 268 to 1,523 s each on 16 vCPUs (AMD EPYC, Intel Xeon).", "r²SCAN response to a field in VASP, 4 runs (99 to 102 atoms): 900 to 1,843 s each on 16 vCPUs (AMD EPYC, Intel Xeon).", "r²SCAN+rVV10 force constants in VASP, 4 runs (99 to 102 atoms): 480 to 949 s each on 16 vCPUs (AMD EPYC, Intel Xeon).", "r²SCAN+rVV10 elastic constants in VASP, 5 runs (99 to 102 atoms): 573 to 1,002 s each on 16 vCPUs (AMD EPYC, Intel Xeon).", "HSE06 levels in VASP, 4 runs (99 to 102 atoms): 147 to 242 s each on 16 vCPUs (Intel Xeon).", "r²SCAN optical spectrum in VASP, 4 runs (99 to 102 atoms): 529 to 1,026 s each on 16 vCPUs (AMD EPYC, Intel Xeon).", "r²SCAN+rVV10 elastic constants in VASP, with no result: 1,615 s on 16 vCPUs (AMD EPYC).", "r²SCAN response to a field in VASP (again, by damped steps, as the Born charges had missed their sum rule) (99 atoms): 1,563 s on 16 vCPUs (Intel Xeon)."]}